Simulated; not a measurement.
{"formula": "Li3MnRhO6", "space_group": "C2", "property": "band gap", "method": {"name": "HSE06, without phonons or spin–orbit coupling", "program": "dft", "known_error": "In our tests on 44 magnetic insulators of 3d metals, HSE06 missed the measured gap, mostly an edge of absorption, by 0.7 eV on average, and was usually too wide."}, "notes": ["The least direct gap is taken within one spin.", "HSE06's band edges were sought on its k-mesh, at points where the ground state's bands lie at or near their edges, and where its own levels pointed to a narrower gap. So a place that symmetry doesn't fix is usually taken from those bands, and is only rough.", "An atomic sphere holds only a third to three quarters of a 4d or 5d ion's spin.", "Coordinates of k are in the reciprocal axes of the conventional cell.", "The remaining notes are on the crystal's structure and ground state.", "r²SCAN+U can choose the wrong magnetic order, or give one to a crystal that really has none."], "caution": "Some of these results are doubtful; see the notes after them.", "values": {"band_gap_eV": 1.47, "gap_type": "indirect, but nearly direct", "valence_top_at": "near k = (0.29, 0.89, 0.32)", "conduction_bottom_at": "near k = (0.3, 1, 0.2)", "least_direct_gap_eV": 1.49, "least_direct_gap_at": "near k = (0.69, 0.01, −0.28)", "sizes_of_the_largest_moments_within_atomic_spheres_μB": {"Mn": 2.65, "Rh": 0.96, "O": 0.19}}, "structure": {"cell": {"a": 4.911, "b": 8.862, "c": 5.001, "beta": 106.57}, "sites": [["Li", "2a", 0, 0, 0], ["Li", "2a", 0, 0.3249, 0], ["Li", "2b", 0, 0.1476, 0.5], ["Mn", "2b", 0, 0.4897, 0.5], ["Rh", "2b", 0, 0.8118, 0.5], ["O", "4c", 0.2189, 0.6461, 0.7187], ["O", "4c", 0.2376, 0.3378, 0.7187], ["O", "4c", 0.2529, 0.4717, 0.2775]], "relaxed_in": "r²SCAN+U (U = 1.7 eV on Mn)", "starting_structure": "a calculated one from the Open Quantum Materials Database"}, "ground_state": {"method": "r²SCAN+U", "program": "dft", "energy_above_hull_meV_per_atom": 76, "band_gap_eV": 0.17, "magnetic_order": "ferrimagnetic"}, "notes_on_the_results": {"notes": ["At their nearest, the two edges' k-points lie 0.18 Å⁻¹ apart.", "Both edges belong to the majority spin.", "HSE06 can hold up moments and open a false gap in a compound of a 4d or 5d metal that is really a metal, as many ruthenates and molybdates are.", "The remaining notes are on the crystal's structure and ground state.", "The ground state leaves out spin–orbit coupling, which is strong on Rh, and can change or remove the moments, and with them the order and any gap."]}, "run_times": {"this_property": ["HSE06 single point with band energies, 3 runs (11 atoms, 80 k-points, spin-polarised): from 36 s (bands at 16 k-points) to 63 s (bands at 8 k-points) on 16 vCPUs, summing to 2.6 min."]}}